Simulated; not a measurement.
{"formula": "RbH2I3O9", "space_group": "P1", "property": "point defect", "of": {"defect": "Rb vacancy", "site": ["Rb", "1a", 0, 0, 0]}, "method": {"name": "r²SCAN supercell at one k-point, searched from several starting structures in PBEsol, corrected for its size, and set against HSE06's band edges", "program": "VASP 6.6.1, with our DFT code for the band edges and the permittivity, and pydefect 0.10.1 for the correction", "known_error": "This sort of defect wasn't checked systematically, but donors' levels deeper than 0.1 eV were 0.4 eV from measured ones on average, and anion vacancies' 0.6 eV, and localised holes were up to 0.8 eV too deep; formation energies were 0.5 eV off for Schottky and Frenkel pairs, nearly all in halides, and a like calculation of neutral oxygen vacancies was 0.8 eV off."}, "notes": ["The remaining notes are on the crystal's structure and ground state.", "The gap in r²SCAN is typically 20 to 30% too narrow, by our tests."], "caution": "Some of these results are doubtful; see the notes after them.", "values": {"host_band_gap_eV": 4.84, "stable_charges": [0, -1], "further_charges_may_be_stable": true, "transition_levels": [{"charges": "0/-1", "above_valence_band_eV": 1.05, "below_conduction_band_eV": 3.79, "kind": "hole localised at the defect"}], "formation_energy_with_fermi_level_at_valence_band_top_eV": {"0": 1.43, "-1": 2.48}, "formation_energy_with_fermi_level_in_mid_gap_eV": 0.06, "growth_for_these_energies": {"chemical_potentials_from_elements_at_0_K_eV": {"Rb": -4.15}, "in_equilibrium_with": ["solid H₂O from the Materials Project", "solid RbIO₃ from the Materials Project"]}, "unpaired_electrons": {"0": 1, "-1": 0}, "capture_of_a_carrier": {"charge_before": 0, "captures": "electron", "zero_phonon_line_eV": 3.79, "relaxation_energy_eV": 1.66, "mean_phonon_energy_meV": 86, "huang_rhys_factor": null, "classical_barrier_to_nonradiative_capture_eV": 0.69, "emission_peak_if_radiative_eV": 2.13, "emission_width_at_300_K_eV": 0.92}}, "structure": {"cell": {"a": 7.482, "b": 7.591, "c": 8.245, "alpha": 77.96, "beta": 85.04, "gamma": 82.76}, "sites": [["Rb", "1a", 0, 0, 0], ["Rb", "1a", 0.2767, 0.63, 0.3044], ["H", "1a", 0.1271, 0.8703, 0.6398], ["H", "1a", 0.1652, 0.3113, 0.6815], ["H", "1a", 0.5654, 0.2275, 0.4782], ["H", "1a", 0.7156, 0.4057, 0.8189], ["I", "1a", 0.2992, 0.5148, 0.8151], ["I", "1a", 0.4918, 0.1343, 0.2321], ["I", "1a", 0.5409, 0.9434, 0.8007], ["I", "1a", 0.7482, 0.6876, 0.4878], ["I", "1a", 0.7844, 0.5016, 0.0652], ["I", "1a", 0.9771, 0.1483, 0.4664], ["O", "1a", 0.0022, 0.5773, 0.0563], ["O", "1a", 0.0472, 0.355, 0.5002], ["O", "1a", 0.1034, 0.0015, 0.6488], ["O", "1a", 0.1792, 0.6534, 0.6457], ["O", "1a", 0.2297, 0.287, 0.7861], ["O", "1a", 0.2734, 0.0584, 0.2426], ["O", "1a", 0.3763, 0.7886, 0.9009], ["O", "1a", 0.4482, 0.2426, 0.4249], ["O", "1a", 0.4534, 0.3532, 0.0944], ["O", "1a", 0.5212, 0.4798, 0.7162], ["O", "1a", 0.5509, 0.851, 0.4999], ["O", "1a", 0.5955, 0.0179, 0.985], ["O", "1a", 0.6788, 0.6124, 0.308], ["O", "1a", 0.7409, 0.7832, 0.7954], ["O", "1a", 0.7581, 0.1626, 0.5759], ["O", "1a", 0.8251, 0.2812, 0.2043], ["O", "1a", 0.8308, 0.3875, 0.8754], ["O", "1a", 0.9103, 0.8381, 0.3819]], "relaxed_in": "r²SCAN", "starting_structure": "a measured one from the Crystallography Open Database"}, "ground_state": {"method": "r²SCAN", "program": "our DFT code", "energy_above_hull_meV_per_atom": 0, "magnetic_order": "none"}, "notes_on_the_results": {"notes": ["Charges from +1 to −1 were calculated, in a supercell of 60 atoms whose images lie 10.0 Å apart. There, at one mean-value k-point, away from Γ, VASP relaxed six defect structures with PBEsol, and then, with r²SCAN, the best at each charge that the defect held. A relaxation stops, often at its first step in the second functional, once it is predicted to gain under 4 meV more in the first or 8 meV in the second, and that gain is counted. One that runs out of steps may have up to 50 meV left. The size correction (after Kumagai and Oba) uses a static permittivity of 6.9 to 14.0 by axis. Of two sites it is on the one that is lowest at a charge of −1, by 0.07 eV in PBEsol. Its other charges were started only there, and on another site its levels may differ.", "Aligned by the mean electrostatic potential, HSE06's valence-band top lies 0.56 eV below r²SCAN's, and its conduction-band bottom 0.33 eV above r²SCAN's, whose gap is 3.95 eV with the supercell's settings. These values leave out spin–orbit coupling, which narrows the ground state's gap by 0.10 eV. Unless it is said below, a deep level stays put while those edges move, so its depth changes by that edge's shift.", "At the level (0/−1) the hole is localised on a pair of O that were 2.70 Å apart. Its energy is taken from the orbital that it empties, in the distorted cell with that orbital filled, since r²SCAN would spread it out, and moves with the valence-band top from r²SCAN to HSE06. It isn't known whether the defect can turn positive, since no starting structure put a second hole into the first one's distortion.", "At a charge of −1, its 10 nearest O (at first 2.93 to 3.44 Å away) move about 0.1 Å outwards, and its 2 nearest H (at first 3.35 to 3.40 Å away) move by under 0.05 Å on average. At a charge of 0 the defect has the localised hole. It is shared by two O, which close from 2.70 to 2.29 Å and hold 53% and 39% of its orbital. Another bond of 2.45 Å, between one I and one O, shortens by 0.35 Å.", "By these energies the crystal can't form from H₂, I₂ and O₂ at 1000 K and 1 bar (−0.71 eV for H, −1.06 eV for I and −1.10 eV for O), so the growth that needs the least of those gases is taken, whether or not it is the best.", "At a charge of 0 the defect can capture an electron from the conduction-band bottom, which frees 3.79 eV. The atoms then move, by 5.2 amu^½ Å in mass-weighted distance, and give 1.66 eV to phonons, so the emission peaks at 2.13 eV. Of that relaxation, 0.37 eV is the correction for the cell's size, mostly for the ions' polarisation beyond it. The motion and its forces are only those within the cell. By the forces that set off that motion, the phonons' mean energy is 86 meV, and so the Huang–Rhys factor is 19. That makes the band 0.89 eV wide at half its height in the cold, and 0.92 eV at 300 K. The two states' parabolas cross 0.69 eV up, which is the classical barrier to capture without light. Any error in HSE06's gap passes into these energies. Stiff modes rule the phonons' mean energy, and far softer ones the atoms' motion, so that Huang–Rhys factor can't be trusted. The electron is taken from its band's edge, though by this method it first traps itself in this crystal, by 1.38 eV, which would lower the zero-phonon line by as much. In our tests in GaN, this method's emission peaks were 0.15 to 0.9 eV too low.", "By this method a hole also traps itself in the perfect crystal, by 0.75 eV, so no more than the rest of its depth binds it to the defect.", "With the Fermi level less than 2.36 eV below the conduction-band bottom its energy is below zero, so it would form until it had pushed the Fermi level back.", "HSE06 often makes so wide a gap too narrow, by a few tenths of an eV or, in the widest, by over 2 eV, so levels may lie further from one edge or both than is given, and one just inside the true gap may be missed. The edges' error also passes into the formation energies of charged states, and of those with a shallow or localised carrier."]}, "run_times": {"this_property": ["Our DFT code, r²SCAN single point (30 atoms, 3×3×3 k-mesh): 15 s on 16 vCPUs (AMD EPYC).", "Our DFT code, HSE06 single point with band energies (30 atoms, 18 k-points, bands at 4 k-points): 5.5 min on 16 vCPUs (AMD EPYC).", "Our DFT code, r²SCAN single point with band energies (30 atoms, 48 k-points, bands at 4 k-points): 19 s on 16 vCPUs (AMD EPYC).", "Our DFT code, r²SCAN DFPT Γ-point phonons, permittivity and Born charges with their ground state (30 atoms, 3×3×3 k-mesh, further k-points of its own for the field's response): 2.9 min on 16 vCPUs (AMD EPYC).", "pydefect, finite-size charge corrections, 14 runs: 2 to 3 s each on 4 vCPUs (AMD EPYC), summing to 38 s.", "Its runs, timed or not, include those on the perfect crystal, and any on an element, but not those behind its hull of competing phases."]}}